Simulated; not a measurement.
{"formula": "KAlGeSe3", "space_group": "P2_1/m", "property": "electric field gradients and quadrupole couplings", "method": {"name": "r²SCAN+rVV10", "program": "dft", "known_error": "In our tests on 74 crystals, 83 quadrupole couplings of various elements lay typically 10% from the measured ones, and within 25% four times in five, though small ones can be far off."}, "notes": ["The gradients are for atoms at rest. Vzz is the tensor's principal value of largest size. A coupling is the size of eQVzz/h, for the isotope's tabulated quadrupole moment Q (Stone, IAEA, INDC(NDS)-0833, 2021). A site's number counts its element's sites in the structure's order."], "caution": "Some of these results are doubtful; see the notes after them.", "structure": {"cell": {"a": 8.322, "b": 3.77, "c": 10.333, "beta": 110.93}, "sites": [["K", "2e", 0.2198, 0.25, 0.2642], ["Al", "2e", 0.6244, 0.25, 0.1501], ["Ge", "2e", 0.1283, 0.25, 0.5536], ["Se", "2e", 0.1407, 0.25, 0.7925], ["Se", "2e", 0.5968, 0.25, 0.9003], ["Se", "2e", 0.6513, 0.25, 0.4123]], "relaxed_in": "r²SCAN+rVV10", "starting_structure": "a calculated one from the Open Quantum Materials Database"}, "values": {"sites": {"K": {"Vzz_1e21_V_per_m2": -1.66, "asymmetry": 0.23, "isotope": "39K", "quadrupole_coupling_size_MHz": 2.42, "highest_NQR_line_MHz": 1.22}, "Al": {"Vzz_1e21_V_per_m2": 0.28, "asymmetry": 0.58, "Vzz_axis": "at 66° to its shortest bond (to Se)", "isotope": "27Al", "quadrupole_coupling_size_MHz": 0.985, "highest_NQR_line_MHz": 0.279}, "Ge": {"Vzz_1e21_V_per_m2": -7.85, "asymmetry": 0.21, "isotope": "73Ge", "quadrupole_coupling_size_MHz": 37.2, "highest_NQR_line_MHz": 6.18}, "Se1": {"Vzz_1e21_V_per_m2": 18.0, "asymmetry": 0.27}, "Se2": {"Vzz_1e21_V_per_m2": -5.93, "asymmetry": 0.07}, "Se3": {"Vzz_1e21_V_per_m2": -10.5, "asymmetry": 0.93}}}, "ground_state": {"method": "r²SCAN+rVV10", "program": "dft", "energy_above_hull_meV_per_atom": 71, "magnetic_order": "none"}, "notes_on_the_results": {"notes": ["By Löwdin's projections, Al's p orbital along the axis of Vzz holds 0.57 electrons, and the two across it 0.58 each on average. These counts move charge from anions to cations, so they compare only between sites with like neighbours, and to about 0.03 electron. In our tests an imbalance of under 0.2 electron followed the gradient poorly.", "Where the asymmetry is near 1, Vzz's sign and axis say little.", "The remaining notes are on the crystal's structure and ground state.", "At its size, the gap in r²SCAN+rVV10 is typically 20 to 40% too narrow, by our tests, and can be under half the real one."]}, "run_times": {"this_property": ["r²SCAN+rVV10 single point with electric field gradients (12 atoms, 120 k-points): 13 s on 16 vCPUs (Intel Xeon).", "r²SCAN+rVV10 single point (12 atoms, 120 k-points): 11 s on 16 vCPUs (Intel Xeon).", "Together these used 6.4 vCPU-minutes."]}}